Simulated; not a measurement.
{"formula": "V2Te3Se", "space_group": "Pm", "property": "Bader charges", "method": {"name": "r²SCAN+rVV10, with Bader's analysis of the density", "program": "our DFT code", "known_error": "In our tests on over 100 crystals, our DFT code's and VASP's mean charges of an element differed by 0.01 e in the median, and by about 0.3 e at most, in perchlorates, where our DFT code's match a calculation with all the electrons."}, "notes": ["Sites are numbered by element in the order of the structure's list, and are given only where an element's atoms differ by 0.05 e or more.", "A Bader charge is not an oxidation state: in a salt it's usually smaller, and in an alloy it also counts how the atoms share the space.", "Our own script averages the atoms' charges, and gives any maximum of the density on a bond between two like atoms of a non-metal or metalloid to those atoms.", "Electrons between the atoms, as in an electride, count as an atom's unless the density has a maximum there.", "The values leave out spin–orbit coupling.", "The remaining notes are on the crystal's structure and ground state.", "Without a U, r²SCAN+rVV10 can turn an insulating sulfide or selenide with moments into a metal, as r²SCAN did GaV₄S₈ in our tests, though most such metals had no gap in HSE06 either.", "r²SCAN+rVV10 can give a metal moments that are too large, or that the real one lacks, and can choose the wrong order.", "r²SCAN's large moments on V made several metals' volumes over 5% too large in our tests."], "caution": "The crystal's structure or ground state is in some doubt; see the notes after the results.", "structure": {"cell": {"a": 6.544, "b": 3.534, "c": 6.338, "beta": 90.62}, "sites": [["V", "1a", 0, 0, 0], ["V", "1b", 0.418, 0.5, 0.0116], ["Te", "1a", 0.2914, 0, 0.2983], ["Te", "1a", 0.6362, 0, 0.7754], ["Te", "1b", 0.7817, 0.5, 0.244], ["Se", "1b", 0.1281, 0.5, 0.7612]], "relaxed_in": "r²SCAN+rVV10", "starting_structure": "a calculated one from the Open Quantum Materials Database"}, "values": {"mean_charges_e": {"V": 1.19, "Te": -0.51, "Se": -0.84}, "charges_of_unlike_sites_e": {"Te1": -0.54, "Te2": -0.49, "Te3": -0.5}, "mean_basin_volumes_Å3": {"V": 11.0, "Te": 32.4, "Se": 27.4}}, "ground_state": {"method": "r²SCAN+rVV10", "program": "our DFT code", "energy_above_hull_meV_per_atom": 80, "magnetic_order": "antiferromagnetic", "kind_of_order_is_decided_in_this_method": false}, "notes_on_the_results": {"notes": ["The remaining notes are on the crystal's structure and ground state.", "The magnetic order is undecided, since the lowest states are too close to rank with confidence."]}, "run_times": {"this_property": ["Our DFT code, r²SCAN+rVV10 single point with Bader charges (12 atoms, 280 k-points, spin-polarised): 78 s on 16 vCPUs (AMD EPYC)."]}}